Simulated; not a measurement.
{"stack_from_the_bottom_up": "Ir(111) | about 10 Å of melt-quenched Ta2N | Ir(111)", "subject": "The electrical resistance and the adhesion of a thin melt-quenched film between two conductors, as at the floor of a via in a chip's wiring.", "series": ["Conductors on both sides of about 10 Å of melt-quenched Ta2N (what changes is the conductor)", "Liners between two crystals of Ir(111) (what changes is the liner, which is one sheet, a film of about 1 nm, or a few such films)"], "method": {"structure": "Plane-wave PAW r²SCAN in our DFT code, at 0 K, with a smooth cutoff centred on 570 eV and no spin–orbit coupling. The slab has 177 atoms and 77 Å², with vacuum beyond it and a dipole correction. Its crystals share one plane lattice, at which each bulk was relaxed along the normal. Each lead's outer planes keep that bulk's spacing, and the upper ones move as one block. The rest was relaxed with 12 k-points in the plane and 0.2 eV of Gaussian smearing, without spin.", "search": "The film's atoms were placed at random and heated to 5000 K between frozen leads, at a chosen density, on the learned potential PET-MAD-XS. It was cooled at once or within up to 7 ps (with every mass set to 40 u), and then briefly warmed to 700 K with the leads and its thickness free. Of 45 such quenches, PET-MAD picked the lowest that kept both leads whole and were nowhere much ordered, or else the least ordered. r²SCAN relaxed 3, which can order one further, and its lowest is given. So they're small samples of a very fast quench, chosen against order, and neither the film's lowest form nor a deposited film.", "resistance": "Landauer transmission at zero bias between two semi-infinite perfect crystals, from plane-wave PAW DFT in our DFT code, in r²SCAN, PBEsol and LAK (the meta-GGA of Lebeda, Aschebrock and Kümmel), all on one structure. The junction's potential comes from a slab of 297 atoms, with about 15 Å or more of each crystal, k-points that span 38 Å or more, a Gaussian smearing of 0.1 eV and no search for lower electronic states. Each crystal's potential comes from a bulk run of its own. The plane waves fade out smoothly around 570 eV in r²SCAN, 480 eV in PBEsol and 570 eV in LAK. The conductance per area, G, is averaged over the electrons' energies at 300 K, with the atoms at rest, and is summed over 74 inequivalent k-points in r²SCAN, on a fixed mesh of 12×12. With G₁ and G₂ the perfect crystals' ballistic conductances, the specific resistance is 1/G − (1/G₁ + 1/G₂)/2, a formula that takes the arriving electrons' directions to be randomised. 1 fΩ m² is 10⁻¹⁵ Ω m².", "adhesion": "The stack is parted at the weakest rigid cut that was found, which may run through the film, along one of its faces or just inside a lead. The rigid work of separation leaves each half's atoms as they were. The potentials ranked 70 partings, and r²SCAN their best 2. The relaxed work is the same cut's, and is lowered by any energy that the quenched film frees by rearranging, so that cut or another may relax to much less. The whole film is also parted rigidly from each lead, which strips off any of its light atoms that have bonded to that lead, and can leave one with no neighbour. Each half keeps the stack's plane lattice, and for the relaxed work was shaken and relaxed by r²SCAN, with no search for reconstructions. The energies are single points with 24 k-points and 0.15 eV of smearing, extrapolated to none, each with a search for lower electronic states, which tries other magnetic orders in r²SCAN only. PBEsol and RPBE use r²SCAN's structures, scaled evenly to their own mean volume of the two leads."}, "checks_and_errors": {"resistance": "This method missed its lab check. On sharp joins of 27 pairs of elemental metals, the main method differed from the resistances measured in cold, mostly sputtered multilayers by a factor of 1.8 on average, with 16 too high, and several off by over threefold. A magnet counted by a quarter of the sum of its two spins' resistances. Without the 4 pairs that mix most in those samples the mean factor was 1.6. Where two pairs' measurements differ by over 75%, it ordered them rightly 83% of the time. Through a layer of h-BN it was many orders of magnitude under the one measurement, whose transferred sheet may not have been in clean contact. We found no usable measurement for a conducting liner, a residue or a compound's join. As a second code, SIESTA with TBtrans repeated 88 of our smaller junctions in PBEsol, on the same structures and by the same formula. Of those, 53 had a liner or residue, and 81 were drawn at random. It gave no result on 2 more. It hadn't finished 2 more. Our DFT code's whole resistance differed from SIESTA's by a median 1.9%, and by at most 17%.", "adhesion": "Works of adhesion missed our lab check, on 12 similar pairs, nearly all with Cu. Clean cells at 0 K differed from the measurements, most of which were made hot, by 99% of their size on average (10 too high).", "our_tests_of_these_stacks": "In 12 stacks without a quenched film, longer leads with refined k-points moved the resistance by under 4%, but by 9% through graphene, and in eight denser k-points moved the work by under 1%. The other samples show how much the arrangement matters. No wider repeat or slower quench was tried.", "limits": "Each sample is one small periodic patch, whose atoms are at rest. Semilocal functionals can make an oxide or a nitride conduct too well."}, "layers_in_r²SCAN": {"lower Ir": {"crystal": "fcc", "surface_cells": 12, "principal_strains_in_the_plane_percent": [0.0, 0.0], "strain_along_the_normal_percent": 0.0}, "Ta2N": {"atoms": {"Ta": 38, "N": 19}, "atoms_per_nm2": 74.2, "range_of_their_heights_A": 8.51}, "upper Ir": {"crystal": "fcc", "surface_cells": 12, "principal_strains_in_the_plane_percent": [0.0, 0.0], "strain_along_the_normal_percent": 0.0, "least_angle_between_its_closest_rows_and_those_of_the_crystal_below_deg": 0, "orientation": "the lower lead's, turned by 180° about the normal"}}, "resistance": {"by_method": {"r²SCAN": {"specific_resistance_fOhm_m2": 3.51, "conductance_per_fOhm_m2": 0.248, "perfect_crystal's_ballistic_conductance_per_fOhm_m2": 1.9, "percent_of_channels_reflected": 87.0, "change_in_the_resistance_on_every_other_k_point_percent": 0.1}, "PBEsol": {"specific_resistance_fOhm_m2": 3.22, "conductance_per_fOhm_m2": 0.2676, "perfect_crystal's_ballistic_conductance_per_fOhm_m2": 1.93, "percent_of_channels_reflected": 86.1, "change_in_the_resistance_on_every_other_k_point_percent": -0.1}, "LAK": {"specific_resistance_fOhm_m2": 3.74, "conductance_per_fOhm_m2": 0.2336, "perfect_crystal's_ballistic_conductance_per_fOhm_m2": 1.86, "percent_of_channels_reflected": 87.5, "change_in_the_resistance_on_every_other_k_point_percent": -0.3}, "PBEsol+SOC": {"no_result": "It ran out of memory."}}, "range_across_methods_as_percent_of_their_mean": 15.0, "what_it_adds_to_a_via_of_10_by_10_nm_in_r²SCAN_ohm": 35.1}, "adhesion": {"the weakest cut": {"rigid_work_of_separation_J_m2": {"r²SCAN": 3.79, "PBEsol": 4.15, "RPBE": 3.02}, "relaxed_work_of_separation_J_m2": {"r²SCAN": 3.57, "PBEsol": 3.95, "RPBE": 2.84}, "where": "The cut leaves the film whole, and tears 12 Ir from the lower lead (whose planes have 12).", "work_functions_of_the_relaxed_faces_in_r²SCAN_eV": {"lower half": 5.53, "upper half": 5.05}}, "lower Ir | Ta2N": {"rigid_work_of_parting_the_whole_film_from_that_lead_J_m2": {"r²SCAN": 6.61, "PBEsol": 6.7, "RPBE": 5.71}}, "Ta2N | upper Ir": {"rigid_work_of_parting_the_whole_film_from_that_lead_J_m2": {"r²SCAN": 6.3, "PBEsol": 6.43, "RPBE": 5.43}}}, "other_samples": [{"r²SCAN_energy_over_the_given_form_J_m2": 0.117, "r²SCAN_specific_resistance_fOhm_m2": 2.99, "r²SCAN_rigid_work_of_separation_J_m2": 3.81, "r²SCAN_relaxed_work_of_separation_J_m2": 3.53, "notes": ["The film is disordered, apart from any layering.", "The cut leaves the film whole, and tears 12 Ir from the upper lead (whose planes have 12).", "As the halves relaxed, none of the film's 57 atoms moved by over 0.5 Å, and the furthest went 0.2 Å."]}, {"r²SCAN_energy_over_the_given_form_J_m2": 0.234, "r²SCAN_specific_resistance_fOhm_m2": 3.43, "r²SCAN_rigid_work_of_separation_J_m2": 3.88, "r²SCAN_relaxed_work_of_separation_J_m2": 3.62, "notes": ["The film is disordered, apart from any layering.", "The cut leaves the film whole, and tears 12 Ir from the lower lead (whose planes have 12).", "As the halves relaxed, none of the film's 57 atoms moved by over 0.5 Å, and the furthest went 0.5 Å."]}], "with_copper_for_comparison": {"Cu(111) | about 10 Å of melt-quenched Ta2N | Cu(111)": {"specific_resistance_fOhm_m2": {"r²SCAN": 2.77, "PBEsol": 2.63, "LAK": 2.91}, "rigid_work_of_separation_J_m2": {"r²SCAN": 2.93, "PBEsol": 3.08, "RPBE": 2.07}, "notes": ["The cut leaves the film whole, and tears 14 Cu from the lower lead (whose planes have 14)."]}}, "bonds_and_charges_in_r²SCAN": {"Ta2N": {"its_atoms": {"Ta": {"atoms": 38, "mean_bader_charge_e": 1.13}, "N": {"atoms": 19, "mean_bader_charge_e": -1.71}}, "their_neighbours": {"N-N": {"shortest_A": 2.61}, "N-Ta": {"shortest_A": 1.99, "within_2.59_A": {"for_each_atom": 5.2, "mean_A": 2.17}}, "N-Ir": {"shortest_A": 2.94}, "Ta-N": {"shortest_A": 1.99, "within_2.59_A": {"for_each_atom": 2.6, "mean_A": 2.17}}, "Ta-Ta": {"shortest_A": 2.64, "within_3.48_A": {"for_each_atom": 8.6, "mean_A": 3.02}}, "Ta-Ir": {"shortest_A": 2.45, "within_3.43_A": {"for_each_atom": 1.6, "mean_A": 2.83}}}, "the_leads'_atoms_that_it_touches_beyond_that_range": {"Ir": {"atoms": 24, "mean_bader_charge_e": -0.44}}}, "the leads' deeper relaxed planes": {"lower Ir": {"Ir": {"atoms": 24, "mean_bader_charge_e": 0.0}}, "upper Ir": {"Ir": {"atoms": 24, "mean_bader_charge_e": 0.0}}}, "net_bader_charge_e_per_nm2": {"lower Ir": -7.0, "Ta2N": 13.8, "upper Ir": -6.8}}, "notes": ["The film is disordered, apart from any layering: in its most ordered slice of 16 heavy atoms, the strongest Bragg peak off the normal has 0.79 of a lattice's amplitude, against 0.70 for random places.", "Of its 19 N atoms, the lower lead bonds to none and the upper to none.", "As the halves relaxed, none of the film's 57 atoms moved by over 0.5 Å, and the furthest went 0.2 Å."], "structure": {"about": "The relaxed slab. Its first 24 atoms and its next 24 are perfect crystal, which the lower and the upper lead continue.", "cell_A": [[9.4182, 0.0, 0.0], [-4.7091, 8.1564, 0.0], [0.0, 0.0, 44.0]], "atoms_A": [["Ir", -3.139, 5.438, 8.72], ["Ir", 1.57, 0.0, 8.72], ["Ir", 1.57, 2.719, 8.72], ["Ir", 1.57, 5.438, 8.72], ["Ir", 6.279, 0.0, 8.72], ["Ir", 6.279, 2.719, 8.72], ["Ir", -0.785, 4.078, 8.72], ["Ir", -0.785, 6.797, 8.72], ["Ir", 3.924, 1.359, 8.72], ["Ir", 3.924, 4.078, 8.72], ["Ir", 3.924, 6.797, 8.72], ["Ir", -0.785, 1.359, 8.72], ["Ir", -3.924, 6.797, 6.5], ["Ir", 0.785, 1.359, 6.5], ["Ir", 0.785, 4.078, 6.5], ["Ir", 0.785, 6.797, 6.5], ["Ir", 5.494, 1.359, 6.5], ["Ir", 5.494, 4.078, 6.5], ["Ir", -1.57, 5.438, 6.5], ["Ir", 3.139, 0.0, 6.5], ["Ir", 3.139, 2.719, 6.5], ["Ir", 3.139, 5.438, 6.5], ["Ir", 7.849, 0.0, 6.5], ["Ir", -1.57, 2.719, 6.5], ["Ir", 5.433, 4.16, 34.598], ["Ir", 5.433, 1.441, 34.598], ["Ir", 0.724, 6.879, 34.598], ["Ir", 0.724, 4.16, 34.598], ["Ir", 0.724, 1.441, 34.598], ["Ir", 5.433, 6.879, 34.598], ["Ir", 3.079, 5.519, 34.598], ["Ir", 3.079, 2.8, 34.598], ["Ir", 3.079, 0.082, 34.598], ["Ir", -1.63, 5.519, 34.598], ["Ir", 7.788, 2.8, 34.598], ["Ir", 7.788, 0.082, 34.598], ["Ir", 4.649, 5.519, 36.818], ["Ir", 4.649, 2.8, 36.818], ["Ir", 4.649, 0.082, 36.818], ["Ir", -0.061, 5.519, 36.818], ["Ir", -0.061, 2.8, 36.818], ["Ir", 9.358, 0.082, 36.818], ["Ir", 2.294, 6.879, 36.818], ["Ir", 2.294, 4.16, 36.818], ["Ir", 2.294, 1.441, 36.818], ["Ir", -2.415, 6.879, 36.818], ["Ir", 7.003, 4.16, 36.818], ["Ir", 7.003, 1.441, 36.818], ["Ir", -0.764, 1.337, 15.355], ["Ir", -0.777, 4.085, 15.714], ["Ir", -0.77, 6.749, 15.202], ["Ir", 3.879, 1.341, 15.323], ["Ir", 3.916, 4.061, 15.592], ["Ir", 3.9, 6.775, 15.413], ["Ir", 1.625, 0.014, 15.419], ["Ir", 1.557, 2.71, 15.455], ["Ir", 1.593, 5.471, 15.268], ["Ir", 6.259, 0.005, 15.38], ["Ir", 6.33, 2.797, 15.452], ["Ir", -3.145, 5.47, 15.775], ["Ir", -1.554, 2.729, 13.176], ["Ir", -1.584, 5.422, 13.12], ["Ir", 3.148, -0.004, 13.092], ["Ir", 3.133, 2.724, 13.147], ["Ir", 3.168, 5.409, 13.139], ["Ir", 3.137, 8.14, 13.14], ["Ir", 0.781, 1.354, 13.15], ["Ir", 0.78, 4.087, 13.122], ["Ir", 0.801, 6.818, 13.068], ["Ir", 5.496, 1.387, 13.106], ["Ir", 5.497, 4.086, 13.198], ["Ir", -3.925, 6.796, 13.14], ["Ir", -2.358, 4.074, 10.931], ["Ir", -2.361, 6.787, 10.913], ["Ir", 2.345, 1.361, 10.91], ["Ir", 2.354, 4.074, 10.915], ["Ir", 2.371, 6.787, 10.901], ["Ir", 7.074, 1.369, 10.929], ["Ir", 0.003, 2.72, 10.917], ["Ir", -0.003, 5.432, 10.907], ["Ir", 4.708, 0.01, 10.898], ["Ir", 4.708, 2.731, 10.919], ["Ir", 4.717, 5.438, 10.925], ["Ir", -0.001, 0.001, 10.915], ["Ir", 7.814, 0.134, 27.735], ["Ir", 3.048, 5.481, 27.869], ["Ir", 3.096, 2.771, 27.943], ["Ir", 3.084, 0.111, 28.015], ["Ir", -1.562, 5.372, 28.026], ["Ir", 7.774, 2.802, 27.423], ["Ir", 5.468, 1.323, 27.859], ["Ir", 0.624, 6.838, 27.647], ["Ir", 0.737, 4.114, 27.956], ["Ir", 0.711, 1.415, 28.021], ["Ir", 5.422, 6.891, 27.927], ["Ir", 5.49, 4.244, 28.076], ["Ir", 7.001, 1.446, 30.127], ["Ir", 2.284, 6.892, 30.11], ["Ir", 2.306, 4.161, 30.19], ["Ir", 2.295, 1.449, 30.202], ["Ir", -2.415, 6.862, 30.22], ["Ir", 7.007, 4.146, 30.234], ["Ir", 4.672, 2.797, 30.189], ["Ir", 4.652, 0.071, 30.162], ["Ir", -0.043, 5.525, 30.191], ["Ir", -0.081, 2.801, 30.176], ["Ir", 9.353, 0.094, 30.182], ["Ir", 4.621, 5.547, 30.208], ["Ir", 6.223, 2.789, 32.412], ["Ir", 6.223, 0.084, 32.391], ["Ir", 1.517, 5.525, 32.394], ["Ir", 1.5, 2.803, 32.404], ["Ir", 1.511, 0.086, 32.408], ["Ir", 6.216, 5.514, 32.413], ["Ir", 3.87, 4.159, 32.4], ["Ir", 3.875, 1.438, 32.399], ["Ir", -0.839, 6.879, 32.403], ["Ir", -0.834, 4.162, 32.418], ["Ir", 8.568, 1.441, 32.401], ["Ir", 3.846, 6.896, 32.39], ["Ta", 6.871, 4.037, 17.941], ["N", 0.463, 4.328, 21.731], ["Ta", 3.462, 7.024, 20.221], ["N", 0.442, 7.166, 22.094], ["N", 4.491, 5.359, 20.571], ["Ta", 0.369, 0.385, 25.602], ["N", 5.525, 2.746, 19.121], ["Ta", 3.838, 2.959, 23.156], ["Ta", 3.724, 1.717, 20.237], ["Ta", 7.011, 1.374, 19.741], ["Ta", 5.578, 3.718, 21.036], ["Ta", -4.25, 7.481, 17.664], ["N", 2.952, 3.246, 18.818], ["N", 5.762, 2.57, 24.062], ["N", 2.289, 2.273, 21.662], ["Ta", 0.947, 2.614, 23.266], ["N", -0.522, 2.432, 19.941], ["N", 8.339, 0.263, 18.565], ["Ta", 6.716, 4.632, 23.879], ["N", -0.991, 3.378, 23.96], ["Ta", 2.209, 7.15, 17.613], ["N", 3.101, 5.512, 24.337], ["N", 1.248, 2.204, 25.241], ["Ta", 5.107, 2.98, 25.955], ["Ta", -3.08, 6.387, 19.929], ["Ta", -1.294, 6.734, 17.591], ["Ta", 8.511, 0.267, 22.652], ["Ta", 0.441, 7.388, 20.008], ["N", -2.035, 7.818, 21.029], ["Ta", -0.43, 4.529, 25.587], ["N", -3.689, 6.64, 24.37], ["N", 3.812, 0.892, 23.64], ["N", 3.924, 0.334, 18.6], ["Ta", 0.88, 1.033, 20.532], ["Ta", 3.064, 1.23, 25.588], ["Ta", 1.647, 5.641, 22.889], ["Ta", 4.275, 4.734, 18.033], ["Ta", -1.169, 5.857, 21.834], ["Ta", 5.337, 1.465, 17.45], ["Ta", -0.164, 7.225, 24.202], ["Ta", -2.193, 6.69, 25.928], ["N", 6.686, 0.017, 23.984], ["Ta", 4.617, 5.562, 25.727], ["Ta", 1.617, 4.299, 17.596], ["N", 0.56, 6.057, 18.332], ["Ta", 5.786, 1.068, 22.434], ["Ta", -0.409, 2.235, 17.799], ["Ta", 4.484, 5.83, 22.723], ["Ta", 2.382, 1.47, 17.701], ["N", -2.112, 4.503, 20.327], ["Ta", -2.674, 7.878, 23.06], ["Ta", -0.252, 4.572, 19.536], ["Ta", 2.249, 7.046, 25.638], ["Ta", 2.279, 3.964, 25.641], ["Ta", -1.291, 2.944, 21.844], ["Ta", 2.493, 4.221, 20.686], ["Ta", 7.462, 1.829, 24.892]]}, "run_times": ["r²SCAN relaxation of a bulk crystal, in our DFT code (1 atoms): 6 s on 8 vCPUs (AMD EPYC).", "r²SCAN relaxation of the bulk crystals on their common plane lattice, in our DFT code (1 atoms): 9 s on 8 vCPUs (AMD EPYC).", "melting and quenching of the film with the learned potentials PET-MAD-XS and PET-MAD (177 atoms): 1,023 s on 16 vCPUs (AMD EPYC).", "r²SCAN relaxation of the stack, in our DFT code, 3 runs (177 atoms): 109 to 216 s each on one H100.", "r²SCAN single point, in our DFT code, 23 runs (48 to 177 atoms): 43 to 517 s each on one H100.", "search for the weakest rigid cut with the learned potentials PET-MAD-XS and PET-MAD, 3 runs (177 atoms): 130 to 208 s each on 16 vCPUs (AMD EPYC, Intel Xeon).", "r²SCAN single point, in our DFT code, in which at least one calculation stopped for want of memory, 11 runs: 567 to 1,843 s each on 16 vCPUs (AMD EPYC, Intel Xeon).", "r²SCAN relaxation of one of the parted halves, in our DFT code, 3 runs (48 atoms): 107 to 163 s each on 16 vCPUs (AMD EPYC).", "PBEsol relaxation of a bulk crystal, in our DFT code (1 atoms): 5 s on 8 vCPUs (AMD EPYC).", "PBEsol single point, in our DFT code, 3 runs (48 to 60 atoms): 849 to 2,477 s each on 16 vCPUs (AMD EPYC, Intel Xeon).", "RPBE relaxation of a bulk crystal, in our DFT code (1 atoms): 5 s on 8 vCPUs (AMD EPYC).", "RPBE single point, in our DFT code, 3 runs (48 to 60 atoms): 989 to 1,562 s each on 16 vCPUs (AMD EPYC, Intel Xeon).", "r²SCAN relaxation of one of the parted halves, in our DFT code, 3 runs (129 atoms): 49 to 73 s each on one H100.", "r²SCAN single point, in our DFT code, in which at least one calculation stopped for want of memory, 3 runs: 1,176 to 2,589 s each on 32 vCPUs (Intel Xeon).", "PBEsol single point, in our DFT code, 4 runs (117 to 177 atoms): 57 to 112 s each on one H100.", "RPBE single point, in our DFT code, 6 runs (60 to 177 atoms): 48 to 138 s each on one H100.", "PBEsol single point, in our DFT code, in which at least one calculation stopped for want of memory, 2 runs: 415 to 670 s each on 32 vCPUs (AMD EPYC, Intel Xeon).", "RPBE single point, in our DFT code, in which at least one calculation stopped for want of memory, 3 runs: 361 to 2,401 s each on 32 vCPUs (Intel Xeon).", "PBEsol single point, in our DFT code, in which at least one calculation stopped for want of memory: 1,008 s on 16 vCPUs (Intel Xeon).", "PBEsol single point, in our DFT code, 2 runs (60 to 117 atoms): 547 to 968 s each on 32 vCPUs (AMD EPYC, Intel Xeon).", "RPBE single point, in our DFT code, in which at least one calculation stopped for want of memory: 2,609 s on 16 vCPUs (Intel Xeon).", "r²SCAN transmission in our DFT code, 3 runs (297 atoms): 255 to 284 s each on one H100.", "PBEsol transmission in our DFT code (297 atoms): 192 s on one H100.", "LAK transmission in our DFT code (297 atoms): 270 s on one H100.", "transmission in our DFT code, with no result as it ran out of memory, 2 runs: 44 to 47 s each on one H100.", "PBEsol+SOC transmission in our DFT code, in which at least one calculation stopped for want of memory, 2 runs: 3 s each on 32 vCPUs (AMD EPYC 9755).", "r²SCAN single point, in our DFT code, 2 runs (48 atoms): 1,074 to 1,510 s each on 32 vCPUs (AMD EPYC, Intel Xeon)."]}